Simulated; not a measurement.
{"formula": "Hf2VNi2Pd2As4", "space_group": "Pm", "property": "relaxed structure and formation energy", "method": {"name": "r²SCAN", "program": "dft", "known_error": "On magnetic metals in our tests, it missed measured formation enthalpies by 0.08 eV per atom and volumes by 2% on average. Its competing phases and elements may have used any of our builds. Put on one zero, their energies agreed within 0.13 meV per atom in nine of ten, but about one magnetic run in fifty ended in another state."}, "notes": ["A learned potential took the relaxation's first steps, and DFT finished it. No distortion of lower symmetry was looked for, except any that an order of spins or orbitals brings, so the crystal may be unstable against one.", "The values with spin–orbit coupling rest on a further run, with no atom moved and the spins started along c. All the others leave it out.", "The hull is built from a list of measured and predicted phases of these elements, in the same method. Most of those were relaxed by a learned potential and then loosely by DFT, which in a few left the potential's cell as it was.", "In our tests the cohesive energies of 22 transition metals missed by 0.4 eV per atom on average, and a compound carries its elements' errors in proportion.", "The states at the Fermi level are averaged over about 0.1 eV.", "A label such as Hf1 counts that element's sites, in the structure's order.", "Our list of phases has no other structure of this formula, so none was compared.", "r²SCAN can give a metal moments that are too large, or that the real one lacks, and can choose the wrong order."], "structure": {"cell": {"a": 6.342, "b": 3.842, "c": 7.345, "beta": 90.75}, "sites": [["Hf", "1a", 0, 0, 0], ["Hf", "1b", 0.0767, 0.5, 0.6121], ["V", "1a", 0.5155, 0, 0.1293], ["Ni", "1a", 0.9111, 0, 0.3596], ["Ni", "1b", 0.1565, 0.5, 0.2495], ["Pd", "1a", 0.3901, 0, 0.7302], ["Pd", "1b", 0.6924, 0.5, 0.8731], ["As", "1a", 0.2952, 0, 0.4025], ["As", "1a", 0.7844, 0, 0.6614], ["As", "1b", 0.2948, 0.5, 0.9511], ["As", "1b", 0.77, 0.5, 0.2161]], "relaxed_in": "r²SCAN", "before_relaxation": {"source": "a calculated one from the Open Quantum Materials Database", "space_group": "Pm", "cell": {"a": 6.345, "b": 3.852, "c": 7.412, "beta": 90.62}, "sites": [["Hf", "1a", 0, 0, 0], ["Hf", "1b", 0.0792, 0.5, 0.6126], ["V", "1a", 0.5127, 0, 0.1264], ["Ni", "1a", 0.9123, 0, 0.3594], ["Ni", "1b", 0.161, 0.5, 0.2501], ["Pd", "1a", 0.3903, 0, 0.7327], ["Pd", "1b", 0.6934, 0.5, 0.8714], ["As", "1a", 0.3043, 0, 0.4034], ["As", "1a", 0.7852, 0, 0.6605], ["As", "1b", 0.2971, 0.5, 0.9525], ["As", "1b", 0.7668, 0.5, 0.2141]]}}, "values": {"formation_energy_eV_per_atom": -0.711, "energy_above_hull_meV_per_atom": 21, "cohesive_energy_eV_per_atom": 4.93, "band_gap_eV": 0.0, "states_at_fermi_level_per_eV_per_atom": 0.26, "unenhanced_sommerfeld_coefficient_mJ_per_K2_per_mol_of_atoms": 0.62, "density_g_per_cm3": 9.63, "volume_Å3_per_atom": 16.27, "magnetic_order": "antiferromagnetic", "kind_of_order_is_decided_in_this_method": true, "net_moment_μB_per_formula_unit": 0.0, "formation_energy_with_spin_orbit_eV_per_atom": -0.709, "band_gap_with_spin_orbit_eV": 0.0, "states_at_fermi_level_with_spin_orbit_per_eV_per_atom": 0.27, "dimensions_of_bonding": 3, "is_polar": true, "nearest_neighbours_Å": {"Ni–As": 2.36, "V–As": 2.46, "Pd–As": 2.47, "Hf–As": 2.7}, "neighbours": {"Hf1": "5 As (2 at 2.71, 1 at 2.82 and 2 at 2.90 Å), 3 Ni (1 at 2.71 and 2 at 2.83 Å), 3 Pd (2 at 2.88 and 1 at 3.19 Å), 2 V at 3.23 and 3.39 Å and 2 Hf at 3.48 Å [1 more As at 3.48 Å]", "Hf2": "5 As (2 at 2.70 and 3 at 2.83 Å), 3 Ni (1 at 2.72 and 2 at 2.86 Å), 3 Pd (2 at 2.89 and 1 at 3.12 Å) and 2 Hf at 3.48 Å [1 more As at 3.48 Å]", "V": "5 As (1 at 2.46, 2 at 2.58 and 2 at 2.70 Å), 3 Pd (2 at 2.92 and 1 at 3.03 Å), 3 Ni (1 at 3.01 and 2 at 3.12 Å) and 2 Hf at 3.23 and 3.39 Å", "Ni1": "4 As (2 at 2.36, 1 at 2.37 and 1 at 2.45 Å), 2 Ni at 2.61 Å, 3 Hf (1 at 2.71 and 2 at 2.86 Å) and 1 V at 3.01 Å [NiAs₄ tetrahedron, angles 103 to 115°]", "Ni2": "4 As (1 at 2.37, 2 at 2.39 and 1 at 2.46 Å), 2 Ni at 2.61 Å and 3 Hf (1 at 2.72 and 2 at 2.83 Å) [NiAs₄ tetrahedron, angles 107 to 114°]", "Pd1": "4 As (1 at 2.47, 1 at 2.56 and 2 at 2.59 Å), 3 Hf (2 at 2.89 and 1 at 3.19 Å), 2 Pd at 2.90 Å and 1 V at 3.03 Å", "Pd2": "4 As (2 at 2.54, 1 at 2.56 and 1 at 2.59 Å), 3 Hf (2 at 2.88 and 1 at 3.12 Å), 2 Pd at 2.90 Å and 2 V at 2.92 Å", "As1": "3 Ni (2 at 2.39 and 1 at 2.45 Å), 1 V at 2.46 Å, 1 Pd at 2.47 Å and 2 Hf at 2.83 Å", "As2": "1 Ni at 2.37 Å, 3 Pd (2 at 2.54 and 1 at 2.56 Å) and 3 Hf (2 at 2.70 and 1 at 2.82 Å)", "As3": "1 Ni at 2.37 Å, 3 Pd at 2.59 Å, 2 V at 2.70 Å and 3 Hf (2 at 2.71 and 1 at 2.83 Å)", "As4": "3 Ni (2 at 2.36 and 1 at 2.46 Å), 1 Pd at 2.56 Å, 2 V at 2.58 Å and 2 Hf at 2.90 Å"}, "shortest_distances_of_other_pairs_Å": {"V–V": 3.84}, "lowest_mixture_of_other_formulas": [{"formula": "Hf3Ni3As4", "space_group": "I-43d", "share_of_atoms": 0.496, "formation_energy_eV_per_atom": -0.851, "structure_is_from": "Alexandria"}, {"formula": "VAs", "space_group": "Cmcm", "share_of_atoms": 0.182, "formation_energy_eV_per_atom": -0.658, "structure_is_from": "the Materials Project"}, {"formula": "NiPd2As2", "space_group": "Ibam", "share_of_atoms": 0.165, "formation_energy_eV_per_atom": -0.381, "structure_is_by_analogy": true}, {"formula": "HfPd3", "space_group": "P6_3/mmc", "share_of_atoms": 0.099, "formation_energy_eV_per_atom": -0.881, "structure_is_from": "the Materials Project"}, {"formula": "HfPd5As", "space_group": "P4/mmm", "share_of_atoms": 0.058, "formation_energy_eV_per_atom": -0.684, "structure_is_from": "Alexandria"}], "energy_above_that_mixture_meV_per_atom": 21}, "notes_on_the_results": {"notes": ["Through its 5 As, Hf1 shares edges with 4 Hf, 2 V, 3 Ni and 3 Pd, and corners with 4 V, 3 Ni and 5 Pd. Through its 5 As, Hf2 shares edges with 4 Hf, 3 Ni and 3 Pd, and corners with 4 V, 3 Ni and 5 Pd. Through its 5 As, V shares edges with 2 Hf, 2 V, 3 Ni and 3 Pd, and corners with 8 Hf, 5 Ni and 3 Pd. Through its 4 As, Ni1 shares edges with 3 Hf, 1 V and 2 Ni, and corners with 3 Hf, 3 V, 2 Ni (Ni–As–Ni 109°) and 6 Pd. Through its 4 As, Ni2 shares edges with 3 Hf, 2 V and 2 Ni, and corners with 3 Hf, 2 V, 2 Ni (Ni–As–Ni 107°) and 6 Pd. Through its 4 As, Pd1 shares edges with 3 Hf, 1 V and 2 Pd, and corners with 5 Hf, 3 V, 6 Ni and 2 Pd (Pd–As–Pd 96°). Through its 4 As, Pd2 shares edges with 3 Hf, 2 V and 2 Pd, and corners with 5 Hf, 6 Ni and 2 Pd (Pd–As–Pd 98°).", "The formation energy is relative to hcp Hf, bcc V, ferromagnetic fcc Ni, fcc Pd (ferromagnetic in r²SCAN, unlike the real metal; the moments lower that metal by about 10 meV per Pd atom) and black As (not its usual form)."]}, "run_times": {"relaxation_and_ground_state": ["The learned potential PET-OMat, first guess at the structure, which DFT may not use (11 atoms): 9 s on 4 vCPUs (Intel Xeon).", "r²SCAN single point, 2 runs (11 atoms): 28 s (192 k-points, light settings) and 33 s (54 k-points, spin-polarised) on 4 vCPUs.", "r²SCAN single point, 15 runs (spin-polarised): from 16 s (11 atoms, 180 k-points, light settings) to 1.8 min (22 atoms, 250 k-points) on 16 vCPUs (AMD EPYC), summing to 11 min.", "r²SCAN relaxation, 2 runs (spin-polarised, 5 steps): 37 s (11 atoms, 210 k-points) and 2.0 min (22 atoms, 108 k-points) on 16 vCPUs (AMD EPYC).", "r²SCAN single point with band energies (22 atoms, 256 k-points, bands at 193 k-points, spin-polarised): 3.1 min on 16 vCPUs (AMD EPYC).", "r²SCAN single point with density of states (22 atoms, 70 k-points, 560-point k-mesh for the density of states, spin-polarised): 1.7 min on 16 vCPUs (AMD EPYC).", "r²SCAN+SOC single point with density of states (22 atoms, 70 k-points, 560-point k-mesh for the density of states): 4.2 min on 16 vCPUs (AMD EPYC).", "Together these used 6.1 vCPU-hours."]}}